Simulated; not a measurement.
{"formula": "Tl2UZrO6", "space_group": "Fm-3m", "property": "orbital make-up of the electronic states", "method": {"name": "r²SCAN, with Löwdin's projections of the states", "program": "our DFT code", "known_error": "In our tests on 61 crystals, our DFT code and VASP agreed within 0.05 eV on a centre and 1 point on a share nine times in ten, but another choice of orbitals often changes a share by 10 to 60% of itself, and typically moves a centre by 0.1 eV, or by 0.3 for an early metal's d and 0.7 for a metal's p."}, "notes": ["Our DFT code projects the states on free atoms' orbitals, made orthogonal by Löwdin's method, and our own script averages over energy, so counts and shares are approximate.", "A shell's centre is the mean energy of the middle 80% of its filled states, over all its element's atoms, and its marks are the means around their 10% and 90% points. Its count includes its share of the bonds, so a formally empty shell has one too.", "What a shell has below the lowest energy that is counted, as in the 2s bands of N, O and F, is left out, so its count can be short.", "Energies are from the valence-band top, and states are counted down to −12 eV, or −17 for Tl 6s. A shell may have gaps between its marks, so its centre is a mean and needn't be a level. Weight in a distant band can pull a mark far out, and the centre too.", "In reality the 5f states of U are much changed by spin–orbit coupling and by correlation, which are left out, so their figures are only a rough guide.", "The shares of the highest filled and the lowest empty state are means over any states that are degenerate with them. Those within 0.3 eV can differ, since a flatter band nearby can outweigh that state.", "The rest of the states lies in shells that aren't named, such as most elements' outer s, or in no orbital, as between the atoms. Most metals' empty p shells aren't projected on, so their neighbours' counts and shares take in part of that weight.", "The d shell of U is wide enough to take in part of the neighbours' states, so its weight in the filled states can be too high.", "These states are calculated without spin–orbit coupling, which would split Tl 6p.", "The remaining notes are on the crystal's structure and ground state.", "Where empty 5f levels set the gap, that in r²SCAN can be far narrower than a hybrid functional's, and we haven't tested it against measurement.", "With spin–orbit coupling a gap in r²SCAN is usually too narrow, so it needn't be nearer the real one than the gap without."], "values": {"filled_shells": {"Tl 6s": {"electrons_per_atom": 1.8, "centre_eV": -3.05, "lower_mark_eV": -5.8, "upper_mark_eV": -0.7}, "Tl 6p": {"electrons_per_atom": 0.5, "centre_eV": -3.56, "lower_mark_eV": -5.2, "upper_mark_eV": -1.8}, "U 6d": {"electrons_per_atom": 1.8, "centre_eV": -4.56, "lower_mark_eV": -5.9, "upper_mark_eV": -3.0}, "U 5f": {"electrons_per_atom": 2.4, "centre_eV": -2.92, "lower_mark_eV": -4.3, "upper_mark_eV": -2.0}, "Zr 4d": {"electrons_per_atom": 1.7, "centre_eV": -4.13, "lower_mark_eV": -5.6, "upper_mark_eV": -2.3}, "O 2p": {"electrons_per_atom": 4.7, "centre_eV": -3.0, "lower_mark_eV": -5.1, "upper_mark_eV": -1.4}}, "shares_within_0.3_eV_of_the_valence_band_top_percent": {"O 2p": 62, "Tl 6s": 34, "Tl 6p": 1, "the rest": 3}, "shares_within_0.3_eV_of_the_conduction_band_bottom_percent": {"U 5f": 96, "Tl 6s": 2, "Tl 6p": 1, "O 2p": 1}, "shares_of_the_highest_filled_state_percent": {"O 2p": 65, "Tl 6s": 32, "the rest": 3}, "shares_of_the_lowest_empty_state_percent": {"U 5f": 99, "Tl 6p": 1}}, "structure": {"cell": {"a": 8.452}, "sites": [["Tl", "8c", 0.25, 0.25, 0.25], ["U", "4a", 0, 0, 0], ["Zr", "4b", 0.5, 0.5, 0.5], ["O", "24e", 0.2488, 0, 0]], "relaxed_in": "r²SCAN", "starting_structure": "a calculated one from the Alexandria database"}, "ground_state": {"method": "r²SCAN", "program": "our DFT code", "energy_above_hull_meV_per_atom": 51, "magnetic_order": "none"}, "run_times": {"this_property": ["Our DFT code, r²SCAN single point with density of states (10 atoms, 5×5×5 k-mesh, 12×12×12 k-mesh for the density of states): 5 s on 16 vCPUs (Intel Xeon)."]}}